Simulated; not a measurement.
{"formula": "TlAgS", "space_group": "Pnma", "property": "Seebeck coefficient against doping and temperature", "of": {"carriers": "holes"}, "method": {"name": "Boltzmann equation at a constant relaxation time, on r²SCAN's bands with spin–orbit coupling", "program": "The DFT code and BoltzTraP2 26.3.1", "known_error": "In our tests on 18 doped crystals with gaps under 1 eV in r²SCAN, it missed 76 measured coefficients by 24 μV/K in the median, and nine in ten by under 100. Our checks add no k-points between the lines that a note describes, so a value can occasionally be off by several times what they show, above all where many bands cross near an edge, as in a supercell."}, "notes": ["The undoped values hang on the gap, and the coefficient above all on the assumption that electrons and holes have the same relaxation time. At 300 K they hold only for a perfect crystal, since a real one's defects can outnumber so few carriers.", "Each mass is that of one parabolic band with as many holes and the same conductivity or Seebeck coefficient. Those are of the holes alone, and count the undoped crystal's own among them.", "While one sign of carrier conducts, the coefficient depends on how the relaxation time changes with energy, and not on its length. The second set of values has scattering in proportion to the density of states, which in doped crystals missed measurements by more, nearly always falling short, and sometimes had the wrong sign.", "Doping only moves the Fermi level in the static crystal's bands, which is crude at 10²¹ per cm³. Phonon drag and polarons are left out, and whether the crystal can be so doped or so heated isn't calculated.", "The remaining notes are on the crystal's structure and ground state.", "r²SCAN puts Cu's and Ag's filled d levels too high, so such a compound's gap is typically 0.6 to 1.1 eV too narrow, and can close."], "caution": "Some of these results are doubtful; see the notes after them.", "values": {"net_doping_per_cm3": [1e+18, 1e+19, 1e+20, 1e+21], "seebeck_coefficient_microvolt_per_K": {"300 K": [501, 305, 128, 50], "600 K": [494, 406, 222, 91], "900 K": [-5, 370, 283, 124]}, "seebeck_coefficient_with_scattering_by_density_of_states_microvolt_per_K": {"300 K": [462, 266, 88, 30], "600 K": [261, 338, 153, 50], "900 K": [-266, 125, 202, 72]}, "seebeck_coefficient_by_axis_microvolt_per_K": {"a": {"300 K": [492, 294, 103, 26], "600 K": [249, 363, 177, 62], "900 K": [-367, null, 234, 119]}, "b": {"300 K": [512, 315, 136, 54], "600 K": [489, 419, 234, 96], "900 K": [-13, 375, 294, 129]}, "c": {"300 K": [492, 296, 121, 47], "600 K": [529, 396, 212, 86], "900 K": [133, 400, 273, 118]}}, "conductivity_over_relaxation_time_1e18_per_ohm_m_s": {"300 K": [0.039, 0.39, 3.9, 37], "600 K": [0.043, 0.38, 3.8, 36], "900 K": [0.26, 0.43, 3.7, 35]}, "conductivity_over_relaxation_time_by_axis_1e18_per_ohm_m_s": {"a": {"300 K": [0.0061, 0.061, 0.56, 2.4], "600 K": [0.0067, 0.049, 0.44, 2.3], "900 K": [0.086, 0.062, 0.36, 2.3]}, "b": {"300 K": [0.054, 0.55, 5.7, 63], "600 K": [0.067, 0.58, 5.9, 63], "900 K": [0.43, 0.7, 6.0, 61]}, "c": {"300 K": [0.058, 0.57, 5.3, 44], "600 K": [0.057, 0.52, 5.0, 43], "900 K": [0.25, 0.53, 4.7, 41]}}, "undoped_seebeck_coefficient_microvolt_per_K": {"300 K": -303, "600 K": -144, "900 K": -86}, "undoped_seebeck_coefficient_with_scattering_by_density_of_states_microvolt_per_K": {"300 K": -705, "600 K": -405, "900 K": -295}, "undoped_seebeck_coefficient_by_axis_microvolt_per_K": {"a": {"300 K": -703, "600 K": -464, "900 K": -393}, "b": {"300 K": -442, "600 K": -186, "900 K": -94}, "c": {"300 K": null, "600 K": 44, "900 K": 50}}, "undoped_conductivity_over_relaxation_time_1e18_per_ohm_m_s": {"300 K": 4.3e-05, "600 K": 0.025, "900 K": 0.27}, "undoped_conductivity_over_relaxation_time_by_axis_1e18_per_ohm_m_s": {"a": {"300 K": 1.3e-05, "600 K": 0.0084, "900 K": 0.1}, "b": {"300 K": 7.3e-05, "600 K": 0.042, "900 K": 0.45}, "c": {"300 K": 4.4e-05, "600 K": 0.024, "900 K": 0.25}}, "undoped_carriers_of_each_sign_per_cm3": {"300 K": 380000000000000.0, "600 K": 2.3e+17, "900 K": 2.6e+18}, "fermi_level_below_the_valence_band_top_eV": {"300 K": [-0.09, -0.03, 0.06, 0.27], "600 K": [-0.23, -0.11, 0.03, 0.26], "900 K": [-0.31, -0.21, -0.03, 0.24]}, "conductivity_mass_in_electron_masses": {"300 K": [0.72, 0.72, 0.73, 0.77], "600 K": [0.74, 0.74, 0.75, 0.79], "900 K": [0.76, 0.76, 0.77, 0.81]}, "seebeck_mass_in_electron_masses": {"300 K": [1.1, 1.1, 1.1, 1.7], "600 K": [1.2, 1.2, 1.2, 1.6], "900 K": [null, 1.4, 1.4, 1.6]}, "highest_power_factor_over_relaxation_time_1e10_W_per_m_K2_s": {"300 K": 9.9, "600 K": 30, "900 K": 54}, "doping_at_that_power_factor_per_cm3": {"300 K": 7e+20, "600 K": 8e+20, "900 K": 9e+20}, "seebeck_coefficient_at_that_power_factor_microvolt_per_K": {"300 K": 62, "600 K": 103, "900 K": 129}, "with_a_coefficient_of_at_least_100_microvolt_per_K": {"highest_power_factor_over_relaxation_time_1e10_W_per_m_K2_s": {"300 K": 6.4}, "doping_at_that_power_factor_per_cm3": {"300 K": 2e+20}, "seebeck_coefficient_at_that_power_factor_microvolt_per_K": {"300 K": 101}}, "gap_of_these_bands_eV": 0.56}, "structure": {"cell": {"a": 9.235, "b": 4.4, "c": 7.181}, "sites": [["Tl", "4c", -0.0011, 0.25, 0.2279], ["Ag", "4c", 0.2349, 0.25, 0.5721], ["S", "4c", 0.3053, 0.25, 0.9105]], "relaxed_in": "r²SCAN", "starting_structure": "a calculated one from the Materials Project"}, "ground_state": {"method": "r²SCAN", "program": "dft", "energy_above_hull_meV_per_atom": 13, "magnetic_order": "none"}, "notes_on_the_results": {"notes": ["The undoped crystal's own electrons and holes change the coefficient by 10 μV/K or more up to 10¹⁸ per cm³ at 600 K and up to 10¹⁹ at 900 K, and the second set's often at heavier doping and lower temperature too. Those values, of which some even have their sign reversed, hang on the gap, and on giving electrons and holes the same relaxation time. r²SCAN usually makes a gap too narrow. HSE06 gives these bands a gap of 0.98 eV.", "The bands have a gap of 0.56 eV, against a gap of 0.65 eV without spin–orbit coupling.", "Within 0.3 eV of their top, the valence bands have maxima at Γ (one valley) and at Γ (one valley, 0.16 eV lower).", "The sums count the calculated bands' states within 1.2 eV of the band edges, with BoltzTraP2's limit on the Fermi function's argument (fd._FD_XMAX) set to 60. For the second set, our script finds the mean squared velocity at each energy in bins of 0.005 meV, on up to eight randomly shifted k-meshes.", "BoltzTraP2 interpolated the bands from 325 k-points that symmetry leaves distinct, and misses further points near the edges by about 1 meV. The crystal's lattice planes lie up to 9.2 Å apart, so each k-point near a band edge was put on a line of 12 across the zone, at right angles to those planes. As a check, the sums were repeated with lines of half as many, and with a Fourier series that is smoother from one line to the next, each time with other random shifts. That changes the given tables of Seebeck coefficients and conductivities by 4% or less, with a coefficient's size taken as at least 86 μV/K and at most 500. Any that it changes by over 5%, or doesn't give, is null, as is an axis's coefficient wherever its conductivity is. So is any mass or power factor that rests on one, or itself changes by over 10%, or whose best doping isn't settled. A Seebeck mass is also null where the coefficient is under 10 μV/K in size.", "The values without an axis are for grains of all orientations side by side. It can conduct under 5% as well along a as it does at best, so the coefficient there is of little use, and a few carriers of the other sign can set it.", "The highest power factor is sought among the dopings of 10¹⁷ to 10²¹ per cm³ that give the coefficient the carriers' own sign, and leave the Fermi level within 0.5 eV of the gap. At 300 K its coefficient is under 100 μV/K in size, so the carriers' own conduction of heat would leave a poor thermoelectric.", "The remaining notes are on the crystal's structure and ground state.", "The crystal's relaxation moved far from the starting structure."]}, "run_times": {"this_property": ["r²SCAN+SOC single point with band energies, 4 runs (12 atoms, 60 k-points): from 18 s (bands at 6 k-points) to 39 s (bands at 70 k-points) on 16 vCPUs (Intel Xeon), summing to 1.9 min.", "r²SCAN+SOC single point with band energies (12 atoms, 60 k-points, bands at 180 k-points): 4.5 min on 16 vCPUs (Intel Xeon).", "BoltzTraP2, band interpolation and Boltzmann transport, 3 runs (12 atoms, 9 bands): from 11 s to 20 s (both of those: 325 irreducible k-points) on 4 vCPUs (Intel Xeon), summing to 50 s.", "BoltzTraP2, band interpolation and search for valleys (12 atoms, 9 bands, 151 irreducible k-points): 6 s on 4 vCPUs (AMD EPYC).", "Together these used 1.8 vCPU-hours."]}}